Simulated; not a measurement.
{"formula": "HfNbIn2", "space_group": "P4/mmm", "property": "orbital make-up of the electronic states", "method": {"name": "r²SCAN, with Löwdin's projections of the states", "program": "our DFT code", "known_error": "In our tests on 61 crystals, our DFT code and VASP agreed within 0.05 eV on a centre and 1 point on a share nine times in ten, but another choice of orbitals often changes a share by 10 to 60% of itself, and typically moves a centre by 0.1 eV, or by 0.3 for an early metal's d and 0.7 for a metal's p."}, "notes": ["Our DFT code projects the states on free atoms' orbitals, made orthogonal by Löwdin's method, and our own script averages over energy, so counts and shares are approximate.", "A shell's centre is the mean energy of the middle 80% of its filled states, over all its element's atoms, and its marks are the means around their 10% and 90% points. Its count includes its share of the bonds, so a formally empty shell has one too.", "Energies are from the Fermi level, and states are counted down to −17 eV. A shell may have gaps between its marks, so its centre is a mean and needn't be a level. Weight in a distant band can pull a mark far out, and the centre too.", "Densities of states are of both spins, and are converged to about 5%, except beside narrow peaks and in dips. Those at the Fermi level are averaged over about 0.1 eV, so beside a steep edge they take in its tail.", "The rest of the states lies in shells that aren't named, such as most elements' outer s, or in no orbital, as between the atoms. Most metals' empty p shells aren't projected on, so their neighbours' counts and shares take in part of that weight.", "These states are calculated without spin–orbit coupling, which would split Hf 5d and In 5p."], "structure": {"cell": {"a": 4.245, "c": 4.508}, "sites": [["Hf", "1a", 0, 0, 0], ["Nb", "1c", 0.5, 0.5, 0], ["In", "2e", 0, 0.5, 0.5]], "relaxed_in": "r²SCAN", "starting_structure": "a calculated one from the Alexandria database"}, "values": {"filled_shells": {"Hf 5d": {"electrons_per_atom": 3.1, "centre_eV": -2.02, "lower_mark_eV": -5.5, "upper_mark_eV": -0.4}, "Nb 4d": {"electrons_per_atom": 4.4, "centre_eV": -1.81, "lower_mark_eV": -4.5, "upper_mark_eV": -0.4}, "In 5s": {"electrons_per_atom": 1.0, "centre_eV": -6.59, "lower_mark_eV": -9.1, "upper_mark_eV": -3.2}, "In 5p": {"electrons_per_atom": 2.2, "centre_eV": -3.38, "lower_mark_eV": -7.4, "upper_mark_eV": -1.1}}, "states_at_the_fermi_level_per_eV_per_atom": 0.44, "mean_states_per_eV_per_atom_in_ranges_from_the_fermi_level": {"−1.5 to 0 eV": 0.73, "−0.3 to 0 eV": 0.58, "0 to 0.3 eV": 0.38, "0 to 1.5 eV": 0.62}, "shares_at_the_fermi_level_percent": {"Nb 4d": 47, "Hf 5d": 33, "In 5p": 14, "In 5s": 1, "the rest": 5}, "states_at_the_fermi_level_per_eV_per_atom_of_its_element": {"Hf 5d": 0.59, "Nb 4d": 0.83, "In 5s": 0.009, "In 5p": 0.12}}, "ground_state": {"method": "r²SCAN", "program": "our DFT code", "energy_above_hull_meV_per_atom": 30, "magnetic_order": "none"}, "notes_on_the_results": {"notes": ["Within 1.5 eV of the Fermi level the density of states, per eV and atom and averaged over about 0.1 eV, is highest (1.06) at −1.30 eV. Within 1.5 eV of the Fermi level it is lowest (0.36) at +0.20 eV."]}, "run_times": {"this_property": ["Our DFT code, r²SCAN single point with density of states (4 atoms, 648 k-points, 3,840-point k-mesh for the density of states): 30 s on 4 vCPUs (AMD EPYC)."]}}